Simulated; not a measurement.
{"formula": "Sr2MgPd4Ga3", "space_group": "P-4m2", "property": "plasma frequency and Fermi velocity", "method": {"name": "r²SCAN", "program": "The DFT code and BoltzTraP2 26.3.1", "known_error": "In our tests on 28 metals, its plasma frequencies missed the measured ones by 13% in the median and were mostly too high, most of all in the magnets Fe and FeSn, at 1.7 and 2.6 times the measured."}, "notes": ["BoltzTraP2 interpolated the bands from 252 irreducible k-points. The sums over the Fermi surface are at 300 K, without spin–orbit coupling. The plasma frequency is Drude's, unscreened. All electrons are taken to have one mean free path λ, which isn't calculated. Correlations that make electrons heavier are left out."], "structure": {"cell": {"a": 4.421, "c": 10.415}, "sites": [["Sr", "2g", 0, 0.5, 0.2605], ["Mg", "1a", 0, 0, 0], ["Pd", "1c", 0.5, 0.5, 0.5], ["Pd", "1d", 0, 0, 0.5], ["Pd", "2g", 0, 0.5, 0.8622], ["Ga", "1b", 0.5, 0.5, 0], ["Ga", "2g", 0, 0.5, 0.6182]], "relaxed_in": "r²SCAN", "starting_structure": "a calculated one from the Alexandria database"}, "values": {"plasma_frequency_eV": 4.83, "rms_fermi_velocity_1e5_m_per_s": 6.32, "resistivity_times_mean_free_path_1e-16_ohm_m2": 13.9, "lowest_plasma_frequency_eV": 4.41, "highest_plasma_frequency_eV": 5.03, "resistivity_times_mean_free_path_along_best_axis_1e-16_ohm_m2": 12.2, "resistivity_times_mean_free_path_along_worst_axis_1e-16_ohm_m2": 19.3}, "ground_state": {"method": "r²SCAN", "program": "dft", "energy_above_hull_meV_per_atom": 14, "magnetic_order": "none"}, "notes_on_the_results": {"notes": ["The plasma frequency is 5.03 eV in the ab plane and 4.41 along c, with a root mean square of 4.83. On their own k-mesh, these sums have 0.46 states per eV and atom at the Fermi level.", "The resistivity times λ is 12.2 × 10⁻¹⁶ Ω m² in the ab plane and 19.3 along c, with a harmonic mean of 13.9."]}, "run_times": {"this_property": ["r²SCAN single point with band energies (10 atoms, 256 k-points, bands at 50 k-points): 35 s on 4 vCPUs (AMD EPYC).", "r²SCAN single point with band energies, 4 runs (10 atoms, 256 k-points): from 16 s (bands at 252 k-points) to 38 s (bands at 320 k-points) on 16 vCPUs (AMD EPYC), summing to 1.8 min.", "BoltzTraP2, band interpolation and Boltzmann transport, 3 runs (10 atoms, 9 bands): from 6 s (105 irreducible k-points) to 7 s (252 irreducible k-points) on 4 vCPUs (AMD EPYC), summing to 20 s.", "Together these used 32 vCPU-minutes."]}}